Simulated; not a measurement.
{"formula": "Li3TaO4", "space_group": "P2/c", "property": "dielectric response", "method": {"name": "r²SCAN perturbation theory, at 0 K", "program": "dft", "known_error": "In our tests against measurements, in r²SCAN, electronic permittivities under 5, in transition metals' compounds, were typically 10% off (4 crystals), and static ones under 20 were 4% off (85, mostly measured at room temperature)."}, "notes": ["The indices and the reflectance, at normal incidence, hold well below the gap and above the vibrations, and the polarisability is by Clausius and Mossotti's relation. A single permittivity is a mean over directions, and the single index and the reflectance follow from the mean electronic permittivity. The principal indices are listed lowest first, and the birefringence is their spread.", "Tensors have x along a and y in the plane of a and b, and a Born tensor is that of the atom at its site's listed position, with a row for each direction of the field. An element's sites are numbered in the structure's order.", "The listed frequencies are harmonic, at Γ and transverse, with each degenerate set given once. Stability away from Γ wasn't calculated.", "The values leave out spin–orbit coupling.", "The remaining notes are on the crystal's structure and ground state.", "In a wide-gap oxide of Ti, V, Nb, Ta, Mo or W, the gap in r²SCAN is typically 0 to 15% below the measured edge of absorption, by our tests."], "values": {"static_permittivity": 17.4, "electronic_permittivity": 3.57, "ionic_permittivity": 13.8, "refractive_index": 1.89, "principal_refractive_indices": [1.868, 1.88, 1.916], "birefringence": 0.048, "reflectance_below_the_gap": 0.095, "electronic_polarisability_Å3_per_formula_unit": 8.19, "static_permittivity_tensor": [[17.4, 0, -1.8], [0, 17.4, 0], [-1.8, 0, 17.4]], "electronic_permittivity_tensor": [[3.55, 0, -0.09], [0, 3.53, 0], [-0.09, 0, 3.61]], "born_charges_e": [{"site": "Li1", "mean": 1.03, "tensor": [[1.35, 0, 0.31], [0, 0.74, 0], [0.22, 0, 0.99]]}, {"site": "Li2", "mean": 1.27, "tensor": [[1.34, 0, 0.32], [0, 1.36, 0], [0.16, 0, 1.1]]}, {"site": "Li3", "mean": 1.13, "tensor": [[0.75, 0, -0.1], [0, 1.36, 0], [-0.22, 0, 1.28]]}, {"site": "Li4", "mean": 1.27, "tensor": [[1.35, 0, -0.01], [0.01, 1.35, -0.38], [0.01, -0.16, 1.1]]}, {"site": "Li5", "mean": 1.07, "tensor": [[1.35, -0.01, -0.07], [-0.01, 0.71, -0.14], [0.01, -0.22, 1.15]]}, {"site": "Li6", "mean": 1.09, "tensor": [[0.75, 0.01, -0.09], [0.01, 1.38, 0.28], [0.01, 0.23, 1.14]]}, {"site": "Ta1", "mean": 5.14, "tensor": [[5.22, 0, -0.96], [0, 4.82, 0], [-1.27, 0, 5.37]]}, {"site": "Ta2", "mean": 5.16, "tensor": [[4.98, 0.04, -0.03], [-0.07, 5.12, 0.73], [0.04, 1.28, 5.38]]}, {"site": "O1", "mean": -2.06, "tensor": [[-2.34, -0.91, 0], [-0.83, -2.43, -0.13], [-0.04, 0.16, -1.42]]}, {"site": "O2", "mean": -2.05, "tensor": [[-2.34, -0.9, 0.09], [-0.79, -2.38, 0.13], [-0.07, -0.08, -1.44]]}, {"site": "O3", "mean": -2.05, "tensor": [[-2.45, 0.81, -0.12], [0.89, -2.28, 0.07], [0.11, 0, -1.42]]}, {"site": "O4", "mean": -2.24, "tensor": [[-1.94, 0.58, 0.35], [0.52, -1.8, -0.31], [0.55, -0.37, -2.96]]}, {"site": "O5", "mean": -2.24, "tensor": [[-1.88, -0.52, -0.34], [-0.6, -1.89, -0.2], [-0.47, -0.45, -2.95]]}, {"site": "O6", "mean": -2.23, "tensor": [[-1.82, -0.54, 0.42], [-0.57, -1.92, 0.31], [0.4, 0.52, -2.95]]}], "infrared_active_frequencies_cm-1": [83, 91, 104, 109, 149, 176, 186, 205, 205, 216, 220, 224, 235, 236, 240, 243, 253, 258, 261, 264, 270, 282, 283, 286, 293, 294, 298, 307, 308, 314, 321, 326, 331, 346, 349, 355, 361, 369, 377, 383, 387, 393, 397, 412, 416, 425, 431, 448, 451, 455, 460, 475, 504, 512, 527, 537, 539, 539, 572, 595, 619, 654, 680, 692, 703, 726, 781, 790, 805], "permittivity_that_each_adds": [0.07, 0.0, 0.17, 0.01, 0.15, 0.13, 0.28, 0.15, 0.23, 0.5, 0.14, 0.07, 1.5, 0.2, 0.22, 0.03, 0.59, 0.1, 1.43, 0.03, 0.8, 1.65, 0.65, 0.35, 0.22, 0.08, 0.46, 0.22, 0.49, 0.17, 0.0, 0.04, 0.25, 0.15, 0.12, 0.01, 0.02, 0.04, 0.01, 0.0, 0.01, 0.02, 0.01, 0.39, 0.08, 0.01, 0.01, 0.5, 0.1, 0.06, 0.01, 0.09, 0.01, 0.08, 0.02, 0.0, 0.19, 0.04, 0.03, 0.02, 0.0, 0.15, 0.19, 0.03, 0.03, 0.0, 0.01, 0.02, 0.0], "other_optical_frequencies_cm-1": [83, 94, 97, 108, 111, 143, 152, 178, 181, 191, 210, 216, 223, 229, 240, 246, 249, 257, 263, 265, 267, 269, 275, 280, 282, 290, 293, 295, 309, 309, 315, 324, 329, 333, 335, 351, 354, 357, 370, 379, 382, 382, 389, 397, 407, 408, 417, 429, 444, 448, 454, 458, 469, 481, 491, 497, 511, 519, 520, 533, 576, 604, 612, 635, 653, 686, 698, 702, 726, 786, 798, 808], "highest_polar_longitudinal_frequency_cm-1": 830}, "structure": {"cell": {"a": 6.007, "b": 5.983, "c": 12.771, "beta": 103.52}, "sites": [["Li", "2e", 0, 0.109, 0.25], ["Li", "2e", 0, 0.6668, 0.25], ["Li", "2f", 0.5, 0.6199, 0.25], ["Li", "4g", 0.1249, 0.1253, 0.5828], ["Li", "4g", 0.1739, 0.3767, 0.0915], ["Li", "4g", 0.3248, 0.125, 0.9245], ["Ta", "2f", 0.5, 0.0903, 0.25], ["Ta", "4g", 0.3008, 0.3773, 0.4164], ["O", "4g", 0.0928, 0.386, 0.9119], ["O", "4g", 0.0964, 0.1393, 0.4207], ["O", "4g", 0.2595, 0.1136, 0.7451], ["O", "4g", 0.2711, 0.3612, 0.2583], ["O", "4g", 0.4291, 0.3878, 0.5746], ["O", "4g", 0.4352, 0.1413, 0.0919]], "relaxed_in": "r²SCAN", "starting_structure": "a calculated one from the Materials Project"}, "ground_state": {"method": "r²SCAN", "program": "dft", "energy_above_hull_meV_per_atom": 0, "magnetic_order": "none"}, "notes_on_the_results": {"notes": ["Of the 13.8 that the ions add to the mean permittivity, 1.65 comes from the vibration at 282 cm⁻¹ (kinetic energy 53% O and 38% Li), 1.50 from that at 235 cm⁻¹ (59% O and 39% Li) and 1.43 from that at 261 cm⁻¹ (59% O and 37% Li). The lowest vibration that adds 0.1 or more is at 104 cm⁻¹ (87% Ta), and adds 0.17. The polar vibrations' mean frequency, weighted by what each adds and taken over inverse squares, is 260 cm⁻¹. That leaves out those under 104 cm⁻¹, which together add only 0.07.", "The lowest optical vibration's kinetic energy is 82% Ta and 14% O, and the highest one's 94% O.", "The structure's symmetry forbids piezoelectricity."]}, "run_times": {"this_property": ["r²SCAN DFPT Γ-point phonons, permittivity and Born charges with their ground state (48 atoms, 24 k-points, further k-points of its own for the field's response): 2.4 min on 16 vCPUs (AMD EPYC)."]}}